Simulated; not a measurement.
{"formula": "Zn2VO4", "space_group": "C2/m", "property": "magnetic ordering temperature, exchange couplings and magnons", "method": {"name": "r²SCAN+U (U = 1 eV on V) fit to collinear orders' energies, with a classical Monte Carlo", "program": "The DFT code and UppASD 6.0.2", "known_error": "On oxides and fluorides with a U it was mostly too low, and came within a quarter of the measured ordering temperature for 7 of 9 in our first test but only 1 of 11 in a second, where it gave 0.1 to 2 times the measured one, and it was far too high for a ferromagnetic iodide."}, "notes": ["The couplings are from the energies of collinear orders, with the relaxed crystal held. 20 runs were made, in cells of up to 28 atoms. The k-meshes have 36 to 80 points.", "The Curie–Weiss temperature is much rougher than an ordering temperature, and can have the wrong sign where couplings compete.", "A coupling's neighbours are the number of such pairs that an atom of its first site has, on average.", "With the same couplings, quantum spins S would have mean-field and Curie–Weiss temperatures (S + 1)/S times as large as these classical ones.", "With a U the couplings and magnons may still be too strong. Classical spins order too low, which can hide that in the temperature.", "The remaining notes are on the crystal's structure and ground state.", "r²SCAN+U can choose the wrong magnetic order, or give one to a crystal that really has none.", "A U can give moments to a compound with one d electron that really has none, as it does the metal SrVO₃, and VO₂, whose ions really pair."], "caution": "The crystal's structure or ground state is in some doubt; see the notes after the results.", "structure": {"cell": {"a": 10.351, "b": 3.064, "c": 5.082, "beta": 114.78}, "sites": [["Zn", "4i", 0.3168, 0, 0.3391], ["V", "2a", 0, 0, 0], ["O", "4i", 0.1265, 0, 0.3917], ["O", "4i", 0.3902, 0, 0.0557]], "relaxed_in": "r²SCAN+U (U = 1 eV on V)", "starting_structure": "a calculated one from the Alexandria database"}, "values": {"curie_temperature_K": 13, "mean_field_temperature_K": 41, "curie_weiss_temperature_K": 41, "model_keeps_the_order": true, "magnon_bandwidth_meV": 47, "spin_wave_stiffness_meV_Å2": 19, "exchange_stiffness_pJ_per_m": 0.11, "mean_spins_with_what_they_induce_μB": {"V": 1.0}, "chief_couplings": [{"pair": "V–V", "distance_Å": 3.06, "neighbours": 2, "J_meV": 5.68}, {"pair": "V–V", "distance_Å": 5.08, "neighbours": 2, "J_meV": 0.1}, {"pair": "V–V", "distance_Å": 5.4, "neighbours": 4, "J_meV": 0.11}, {"pair": "V–V", "distance_Å": 5.74, "neighbours": 4, "J_meV": 0.03}, {"pair": "V–V", "distance_Å": 5.93, "neighbours": 4, "J_meV": 0.05}, {"pair": "V–V", "distance_Å": 6.13, "neighbours": 2, "J_meV": -0.85}]}, "ground_state": {"method": "r²SCAN+U", "program": "dft", "energy_above_hull_meV_per_atom": 73, "magnetic_order": "ferromagnetic"}, "notes_on_the_results": {"notes": ["They are fitted to E = −Σ J e·e over pairs of unit vectors, so a positive J favours parallel spins. There are 7 couplings, out to 6.9 Å, which take in those of longer bonds. Of the couplings, 1 is too small to tell from none, and taken as none. The fit misses the energies by 0.04 meV per spin, where those energies span 12 meV per spin.", "All of one atom's couplings add up to: V +10.6 meV.", "In the model this order is stable against every small turn, so no spiral, canting or other order lies lower.", "The magnons are from linear spin-wave theory without anisotropy. Their stiffness is the geometric mean of three principal values that run from 10 to 46 meV Å².", "The remaining notes are on the crystal's structure and ground state.", "The crystal's relaxation moved far from the starting structure.", "Another structure of this formula, one from the Materials Project in space group Imma, lies 52 meV per atom below the crystal."]}, "run_times": {"this_property": ["r²SCAN+U single point, 10 runs (14 atoms, spin-polarised): from 12 s (80 k-points) to 17 s (72 k-points) on 4 vCPUs (AMD EPYC), summing to 2.4 min.", "r²SCAN+U single point, 10 runs (28 atoms, spin-polarised): from 10 s (36 k-points) to 38 s (40 k-points) on 16 vCPUs, summing to 2.7 min.", "UppASD, classical Heisenberg Monte Carlo temperature scan with the model's ground state and spin waves (1 spin and 9 couplings per cell, supercells of some thousands of spins): 23 s on 16 vCPUs (AMD EPYC).", "Together these used 58 vCPU-minutes."]}}